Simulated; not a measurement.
{"formula": "Sc4AsS3", "space_group": "Cmmm", "property": "electric field gradients and quadrupole couplings", "method": {"name": "r²SCAN", "program": "dft", "known_error": "In our tests on 74 crystals, 83 quadrupole couplings of various elements lay typically 10% from the measured ones, and within 25% four times in five, though small ones can be far off."}, "notes": ["The gradients are for atoms at rest. Vzz is the tensor's principal value of largest size. A coupling is the size of eQVzz/h, for the isotope's tabulated quadrupole moment Q (Stone, IAEA, INDC(NDS)-0833, 2021). A site's number counts its element's sites in the structure's order."], "caution": "Some of these results are doubtful; see the notes after them.", "structure": {"cell": {"a": 7.466, "b": 10.554, "c": 3.735}, "sites": [["Sc", "4g", 0.2465, 0, 0], ["Sc", "4j", 0, 0.2483, 0.5], ["As", "2c", 0.5, 0, 0.5], ["S", "2d", 0, 0, 0.5], ["S", "4e", 0.25, 0.25, 0]], "relaxed_in": "r²SCAN", "starting_structure": "a guess, made by putting other elements into a known structure and scaling its cell"}, "values": {"sites": {"Sc1": {"Vzz_1e21_V_per_m2": 1.37, "asymmetry": 0.07, "isotope": "45Sc", "quadrupole_coupling_size_MHz": 7.29, "highest_NQR_line_MHz": 1.56}, "Sc2": {"Vzz_1e21_V_per_m2": -1.41, "asymmetry": 0.02, "isotope": "45Sc", "quadrupole_coupling_size_MHz": 7.5, "highest_NQR_line_MHz": 1.61}, "As": {"Vzz_1e21_V_per_m2": 0.28, "asymmetry": 0.25, "Vzz_axis": "along a", "isotope": "75As", "quadrupole_coupling_size_MHz": 2.12, "highest_NQR_line_MHz": 1.07}, "S1": {"Vzz_1e21_V_per_m2": -0.63, "asymmetry": 0.42, "isotope": "33S", "quadrupole_coupling_size_MHz": 1.06, "highest_NQR_line_MHz": 0.546}, "S2": {"Vzz_1e21_V_per_m2": -0.77, "asymmetry": 0.7, "isotope": "33S", "quadrupole_coupling_size_MHz": 1.29, "highest_NQR_line_MHz": 0.696}}}, "ground_state": {"method": "r²SCAN", "program": "dft", "energy_above_hull_meV_per_atom": 12, "magnetic_order": "none"}, "notes_on_the_results": {"notes": ["At As, a coarser mesh of k-points changes the gradient by 10%.", "By Löwdin's projections, As's p orbital along the axis of Vzz holds 1.40 electrons, and the two across it 1.39 each on average. These counts move charge from anions to cations, so they compare only between sites with like neighbours, and to about 0.03 electron. In our tests an imbalance of under 0.2 electron followed the gradient poorly.", "At Sc1, Sc2, S1 and S2, a coarser mesh of k-points may change the gradient by up to a quarter, or by 0.04 × 10²¹ V/m² where it is small."]}, "run_times": {"this_property": ["r²SCAN single point with electric field gradients, 2 runs (8 atoms): 10 s (1,296 k-points) and 17 s (2,662 k-points) on 16 vCPUs (AMD EPYC).", "r²SCAN single point (8 atoms, 600 k-points): 25 s on 4 vCPUs (AMD EPYC).", "Together these used 8.9 vCPU-minutes."]}}